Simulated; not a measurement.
{"formula": "Rb3CeAc2O6", "space_group": "C2/m", "property": "magnetic ground state among collinear orders", "method": {"name": "r²SCAN+U (U = 1 eV on Ce)", "program": "dft", "known_error": "On oxides and halides of Ce and uranium we have tested it on only two measured magnets, which are too few to give its error."}, "notes": ["The moments are spins alone, and a site's is that within a sphere whose radius is about 0.4 of its atom's shortest bond.", "The values with spin–orbit coupling rest on a further run, with no atom moved and the spins started along c. All the others leave it out. A small change in Ce's spin doesn't show that the coupling matters little.", "The electrons with a U may settle in several states, and this is the lowest that a search found in this cell. The moment on Ce is the spin alone, without the orbital moment, which opposes the spin and is usually larger.", "In our tests on UO₂, CeO₂ and CeF₃, the gap in r²SCAN+U was about 1 to 3 eV too narrow (against the measured gaps in Chen and Kaltsoyannis, J. Phys. Chem. C 126, 11426, 2022; Lukens et al., Chemical Science, 2023; and Itoh et al., Journal of Luminescence, 2009)."], "caution": "Some of these results are doubtful; see the notes after them.", "structure": {"cell": {"a": 6.599, "b": 11.431, "c": 6.922, "beta": 108.5}, "sites": [["Rb", "2a", 0, 0, 0], ["Rb", "4g", 0, 0.3367, 0], ["Ce", "2d", 0, 0.5, 0.5], ["Ac", "4h", 0, 0.1669, 0.5], ["O", "4i", 0.2393, 0, 0.6846], ["O", "8j", 0.2227, 0.339, 0.6851]], "relaxed_in": "r²SCAN+U (U = 1 eV on Ce)", "starting_structure": "a calculated one from the Alexandria database"}, "values": {"magnetic_order": "ferromagnetic", "kind_of_order_is_decided_in_this_method": false, "net_moment_μB_per_formula_unit": 1.0, "magnetisation_T": 0.047, "site_moments_μB": {"Ce": 0.93}, "with_spin_orbit": {"sizes_of_spin_moments_μB": {"Ce": 0.92}, "net_spin_moment_μB_per_formula_unit": 0.99}, "without_it_on_the_same_k_points": {"sizes_of_spin_moments_μB": {"Ce": 0.93}, "net_spin_moment_μB_per_formula_unit": 1.0}, "list_of_orders": [{"order": "spins opposed in none of the Ce–Ce pairs at 6.60 Å and all at 6.92 Å", "energy_meV_per_magnetic_atom": 0.0}, {"order": "parallel spins", "energy_meV_per_magnetic_atom": 0}, {"order": "spins opposed in 2/3 of the Ce–Ce pairs at 6.60 Å and all at 6.92 Å", "energy_meV_per_magnetic_atom": 0.1}, {"order": "spins opposed in 2/3 of the Ce–Ce pairs at 6.60 Å and none at 6.92 Å", "energy_meV_per_magnetic_atom": 0.1}]}, "ground_state": {"method": "r²SCAN+U", "program": "dft", "energy_above_hull_meV_per_atom": 4}, "notes_on_the_results": {"notes": ["By their coarse meshes of k-points, the list's energies can be several meV off.", "The lowest orders that were compared lie within 1 meV per magnetic atom of each other, so in this method the crystal would order only below about 10 K, if at all, unless other pairs of spins couple more strongly.", "The magnetic order is undecided, since the lowest states are too close to rank with confidence. One of them has opposed spins and no net moment, and the values are for another.", "This is the lowest state found from seven collinear starts. The list's distances and energies, per Ce, are from rougher runs with fewer k-points, on the structure relaxed from parallel spins. With the full k-points, and relaxed only where that promised a gain, the best other state lies within 0.1 meV per Ce of it. The list leaves out the state without moments, which lies at +855."]}}